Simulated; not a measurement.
{"formula": "Tl4PaSe4", "space_group": "C2/m", "property": "magnetic ground state among collinear orders", "method": {"name": "r²SCAN+rVV10", "program": "dft", "known_error": "On compounds of Ce, Yb and the actinides in our tests, it told rightly whether a magnet has a net moment or is an antiferromagnet in 29 of 41, and gave moments to 30 of 43 that have no magnetic order. Its competing phases and elements may have used any of our builds. Put on one zero, their energies agreed within 0.13 meV per atom in nine of ten, but about one magnetic run in fifty ended in another state."}, "notes": ["The moments are spins alone, and a site's is that within a sphere whose radius is about 0.4 of its atom's shortest bond.", "The values with spin–orbit coupling rest on a further run, with no atom moved and the spins started along c. All the others leave it out.", "Few compounds of Pa have been made, so a missing competing phase is likelier than usual.", "A partly filled 5f shell has several states in r²SCAN, and a calculation can end in one that is up to 0.1 eV per atom above the lowest, with another gap and another ranking of the magnetic orders.", "The moments on protactinium are the spins alone, without the orbital moment, which opposes the spin and is usually as large or larger. The real moments on protactinium, and their order, may be quite different, or they may vanish.", "The fillings of the 5f orbitals in these states weren't compared, so some of the difference between them may not be a coupling of the spins.", "r²SCAN puts the filled 5f levels of protactinium too high and the empty ones too low, so the real gap may be much wider than r²SCAN's.", "The ground state's two gaps alone don't show whether spin–orbit coupling has inverted the bands.", "With spin–orbit coupling a gap in r²SCAN+rVV10 is usually too narrow, unless the bands are inverted, so it needn't be nearer the real one than the gap without."], "caution": "Some of these results are doubtful; see the notes after them.", "values": {"magnetic_order": "antiferromagnetic", "kind_of_order_is_decided_in_this_method": true, "net_moment_μB_per_formula_unit": 0.0, "site_moments_μB": {"Pa": [0.97, -0.97]}, "with_spin_orbit": {"sizes_of_spin_moments_μB": {"Pa": 0.87}}, "without_it_on_the_same_k_points": {"sizes_of_spin_moments_μB": {"Pa": 0.97}}, "list_of_orders": [{"order": "the ground state's order (spins opposed in all of the Pa–Pa pairs at 4.17 Å, half at 7.48 Å and half at 9.46 Å)", "energy_meV_per_magnetic_atom": -72}, {"order": "spins opposed in none of the Pa–Pa pairs at 4.17 Å, all at 7.48 Å and all at 9.46 Å", "energy_meV_per_magnetic_atom": -0.3}, {"order": "parallel spins (0.8 μB on Pa)", "energy_meV_per_magnetic_atom": 0}, {"order": "spins opposed in none of the Pa–Pa pairs at 4.17 Å, none at 7.48 Å and all at 9.46 Å (0.8 μB on Pa)", "energy_meV_per_magnetic_atom": 0.9}]}, "structure": {"cell": {"a": 14.08, "b": 4.282, "c": 10.658, "beta": 120.97}, "sites": [["Tl", "4i", 0.187, 0, 0.7552], ["Tl", "4i", 0.4208, 0, 0.6], ["Pa", "2a", 0, 0, 0], ["Se", "4i", 0.1733, 0, 0.298], ["Se", "4i", 0.3901, 0, 0.0584]], "relaxed_in": "r²SCAN+rVV10", "starting_structure": "a calculated one from the Alexandria database"}, "ground_state": {"method": "r²SCAN+rVV10", "program": "dft", "energy_above_hull_meV_per_atom": 0}, "notes_on_the_results": {"notes": ["By their coarse meshes of k-points, the list's energies can be several meV off.", "Spins are opposed in all of the Pa–Pa pairs at 4.28 Å. The spins form alternating (1 1 −1) layers, 4.0 Å apart.", "This is the lowest state found from six collinear starts. The list's distances and energies, per Pa, are from rougher runs with fewer k-points, on the structure relaxed from parallel spins. With the two compared states relaxed and with the full k-points, this state lies 104 meV per Pa below parallel spins. The list leaves out further states, from +2.0 up. In the list, the states at −0.3, 0 and +0.9 are metals."]}}